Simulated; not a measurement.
{"formula": "Y3SbP", "space_group": "Pnma", "property": "orbital make-up of the electronic states", "method": {"name": "r²SCAN+rVV10, with Löwdin's projections of the states", "program": "our DFT code", "known_error": "In our tests on 61 crystals, our DFT code and VASP agreed within 0.05 eV on a centre and 1 point on a share nine times in ten, but another choice of orbitals often changes a share by 10 to 60% of itself, and typically moves a centre by 0.1 eV, or by 0.3 for an early metal's d and 0.7 for a metal's p."}, "notes": ["Our DFT code projects the states on free atoms' orbitals, made orthogonal by Löwdin's method, and our own script averages over energy, so counts and shares are approximate.", "A shell's centre is the mean energy of the middle 80% of its filled states, over all its element's atoms, and its marks are the means around their 10% and 90% points. Its count includes its share of the bonds, so a formally empty shell has one too.", "Energies are from the Fermi level, and states are counted down to −17 eV. A shell may have gaps between its marks, so its centre is a mean and needn't be a level. Weight in a distant band can pull a mark far out, and the centre too.", "Densities of states are of both spins, and are converged to about 5%, except beside narrow peaks and in dips. Those at the Fermi level are averaged over about 0.1 eV, so beside a steep edge they take in its tail.", "The rest of the states lies in shells that aren't named, such as most elements' outer s, or in no orbital, as between the atoms. Most metals' empty p shells aren't projected on, so their neighbours' counts and shares take in part of that weight.", "The d shell of Y is wide enough to take in part of the neighbours' states, so its weight in the filled states and at the Fermi level can be too high.", "These states are calculated without spin–orbit coupling, which would split Sb 5p."], "caution": "The crystal's structure or ground state is in some doubt; see the notes after the results.", "structure": {"cell": {"a": 8.386, "b": 4.186, "c": 14.715}, "sites": [["Y", "4c", 0.0225, 0.25, 0.11], ["Y", "4c", 0.1611, 0.25, 0.5196], ["Y", "4c", 0.3093, 0.25, 0.7839], ["Sb", "4c", 0.4102, 0.25, 0.1785], ["P", "4c", 0.1733, 0.25, 0.9454]], "relaxed_in": "r²SCAN+rVV10", "starting_structure": "a calculated one from the Alexandria database"}, "values": {"filled_shells": {"Y 4d": {"electrons_per_atom": 2.1, "centre_eV": -2.18, "lower_mark_eV": null, "upper_mark_eV": -0.2}, "Sb 5s": {"electrons_per_atom": 1.5, "centre_eV": -9.76, "lower_mark_eV": -10.1, "upper_mark_eV": -9.1}, "Sb 5p": {"electrons_per_atom": 3.8, "centre_eV": -3.0, "lower_mark_eV": -4.3, "upper_mark_eV": -2.0}, "P 3p": {"electrons_per_atom": 3.8, "centre_eV": -3.29, "lower_mark_eV": -4.4, "upper_mark_eV": -2.4}}, "states_at_the_fermi_level_per_eV_per_atom": 0.55, "mean_states_per_eV_per_atom_in_ranges_from_the_fermi_level": {"−1.5 to 0 eV": 0.42, "−0.3 to 0 eV": 0.66, "0 to 0.3 eV": 0.49, "0 to 1.5 eV": 0.63}, "shares_at_the_fermi_level_percent": {"Y 4d": 84, "P 3p": 2, "Sb 5p": 2, "the rest": 11}, "states_at_the_fermi_level_per_eV_per_atom_of_its_element": {"Y 4d": 0.78, "Sb 5s": 0.008, "Sb 5p": 0.046, "P 3p": 0.061}}, "ground_state": {"method": "r²SCAN+rVV10", "program": "our DFT code", "energy_above_hull_meV_per_atom": 42, "magnetic_order": "ferromagnetic", "kind_of_order_is_decided_in_this_method": false}, "notes_on_the_results": {"notes": ["Part of Y 4d lies far down, among the s bands, which pull its lower mark down to −7.0 eV, so that isn't given as a value.", "Within 1.5 eV of the Fermi level the density of states, per eV and atom and averaged over about 0.1 eV, is highest (0.87) at −0.45 eV. Within 1.5 eV of the Fermi level it is lowest (0.020) at −1.10 eV.", "The remaining notes are on the crystal's structure and ground state.", "The magnetic order is undecided, since a rougher run with opposed spins, which are slight within the atomic spheres, ended near or below parallel spins and wasn't followed up. DFT often gives a metal weak moments that the real one lacks, so this one's may not be real."]}, "run_times": {"this_property": ["Our DFT code, r²SCAN+rVV10 single point with density of states (20 atoms, 135 k-points, 640-point k-mesh for the density of states, spin-polarised): 2.2 min on 16 vCPUs (AMD EPYC)."]}}